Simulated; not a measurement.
{"formula": "SrV6O11", "space_group": "Cc", "property": "orbital make-up of the electronic states", "method": {"name": "r²SCAN+U (U = 1 eV on V), with Löwdin's projections of the states", "program": "our DFT code", "known_error": "In our tests on eleven compounds of Cr to Ni, VASP's U, which acts on other orbitals than our DFT code's, gave the d states 1 to 9 points more of the valence edge, in one made the lowest empty state another band's, and moved the d states' centre up by up to 0.4 eV and the anion's p down by up to 0.6 in the five where those were compared, while another choice of orbitals often changes a share by 10 to 60% of itself."}, "notes": ["Our DFT code projects the states on free atoms' orbitals, made orthogonal by Löwdin's method, and our own script averages over energy, so counts and shares are approximate.", "A shell's centre is the mean energy of the middle 80% of its filled states, over all its element's atoms, and its marks are the means around their 10% and 90% points. Its count includes its share of the bonds, so a formally empty shell has one too.", "What a shell has below the lowest energy that is counted, as in the 2s bands of N, O and F, is left out, so its count can be short.", "Energies are from the valence-band top, and states are counted down to −12 eV. A shell may have gaps between its marks, so its centre is a mean and needn't be a level. Weight in a distant band can pull a mark far out, and the centre too.", "The U lowers the filled states of the shell that it acts on and raises the empty ones, so these figures depend on its size.", "The shares of the highest filled and the lowest empty state are means over any states that are degenerate with them. Those within 0.3 eV can differ, since a flatter band nearby can outweigh that state.", "The rest of the states lies in shells that aren't named, such as most elements' outer s, or in no orbital, as between the atoms. Most metals' empty p shells aren't projected on, so their neighbours' counts and shares take in part of that weight.", "The empty d shell of Sr is projected on for the shares, and not for the counts.", "The d shell of Sr is wide enough to take in part of the neighbours' states, so its weight in the filled states can be too high.", "The remaining notes are on the crystal's structure and ground state.", "In our tests on oxides, the gap in r²SCAN with a U missed measured ones by 0.5 eV on average, and was about as often too wide as too narrow.", "r²SCAN+U can choose the wrong magnetic order, or give one to a crystal that really has none.", "With a U, an order of the d orbitals can distort a crystal far more than it really does."], "caution": "The crystal's structure or ground state is in some doubt; see the notes after the results.", "values": {"filled_shells": {"V 3d": {"electrons_per_atom": 3.1, "centre_eV": -3.09, "lower_mark_eV": -6.4, "upper_mark_eV": -0.3}, "O 2p": {"electrons_per_atom": 5.0, "centre_eV": -4.59, "lower_mark_eV": -6.5, "upper_mark_eV": -2.8}}, "shares_within_0.3_eV_of_the_valence_band_top_percent": {"V 3d": 77, "O 2p": 21, "the rest": 2}, "shares_within_0.3_eV_of_the_conduction_band_bottom_percent": {"V 3d": 83, "O 2p": 15, "the rest": 2}, "shares_of_the_highest_filled_state_percent": {"V 3d": 72, "O 2p": 25, "the rest": 2}, "shares_of_the_lowest_empty_state_percent": {"V 3d": 84, "O 2p": 15, "the rest": 1}, "other_spins_edge_below_the_valence_band_top_eV": 0.03, "other_spins_edge_above_the_conduction_band_bottom_eV": 0.81, "top_and_bottom_have_opposite_spins": false}, "structure": {"cell": {"a": 5.865, "b": 9.997, "c": 13.029, "beta": 90.26}, "sites": [["Sr", "4a", 0, 0.1691, 0], ["V", "4a", 0.0009, 0.4993, 0.6049], ["V", "4a", 0.0057, 0.0025, 0.7487], ["V", "4a", 0.0057, 0.1631, 0.4974], ["V", "4a", 0.0069, 0.499, 0.893], ["V", "4a", 0.2531, 0.2481, 0.7483], ["V", "4a", 0.2553, 0.2507, 0.2496], ["O", "4a", 0.0029, 0.1624, 0.3396], ["O", "4a", 0.0041, 0.1622, 0.6572], ["O", "4a", 0.006, 0.3272, 0.1674], ["O", "4a", 0.01, 0.3251, 0.8309], ["O", "4a", 0.0104, 0.3491, 0.4991], ["O", "4a", 0.2326, 0.4223, 0.9997], ["O", "4a", 0.2444, 0.0841, 0.8317], ["O", "4a", 0.2449, 0.085, 0.1671], ["O", "4a", 0.2698, 0.0825, 0.4989], ["O", "4a", 0.2746, 0.4138, 0.3309], ["O", "4a", 0.2761, 0.4141, 0.6697]], "relaxed_in": "r²SCAN+U (U = 1 eV on V)", "starting_structure": "a measured one from the Crystallography Open Database"}, "ground_state": {"method": "r²SCAN+U", "program": "our DFT code", "energy_above_hull_meV_per_atom": 5, "magnetic_order": "ferrimagnetic"}, "notes_on_the_results": {"notes": ["The remaining notes are on the crystal's structure and ground state.", "The crystal's structure is within 0.1 Å of space group Ama2.", "The crystal's relaxation began in space group P6_3mc with 36 atoms in the primitive cell, and didn't keep that symmetry.", "The electrons with a U may settle in several states, and this is the lowest that a search found in this cell."]}, "run_times": {"this_property": ["Our DFT code, r²SCAN+U single point with density of states, 2 runs (36 atoms, 108 k-points, 605-point k-mesh for the density of states, spin-polarised): 6.9 min each on 16 vCPUs (AMD EPYC).", "Of these, the runs added for the analysis of the shells used 1.8 vCPU-hours.", "Of these, the runs added for the analysis of the band edges used 1.8 vCPU-hours."]}}